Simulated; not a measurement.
{"formula": "Hf4FeBi2", "space_group": "I4/mcm", "property": "orbital make-up of the electronic states", "method": {"name": "r²SCAN, with Löwdin's projections of the states", "program": "our DFT code", "known_error": "In our tests on 61 crystals, our DFT code and VASP agreed within 0.05 eV on a centre and 1 point on a share nine times in ten, but another choice of orbitals often changes a share by 10 to 60% of itself, and typically moves a centre by 0.1 eV, or by 0.3 for an early metal's d and 0.7 for a metal's p."}, "notes": ["Our DFT code projects the states on free atoms' orbitals, made orthogonal by Löwdin's method, and our own script averages over energy, so counts and shares are approximate.", "A shell's centre is the mean energy of the middle 80% of its filled states, over all its element's atoms, and its marks are the means around their 10% and 90% points. Its count includes its share of the bonds, so a formally empty shell has one too.", "Energies are from the Fermi level, and states are counted down to −12 eV, or −17 for Hf 5d, Bi 6s and Bi 6p. A shell may have gaps between its marks, so its centre is a mean and needn't be a level. Weight in a distant band can pull a mark far out, and the centre too.", "Densities of states are of both spins, and are converged to about 5%, except beside narrow peaks and in dips. Those at the Fermi level are averaged over about 0.1 eV, so beside a steep edge they take in its tail.", "The rest of the states lies in shells that aren't named, such as most elements' outer s, or in no orbital, as between the atoms. Most metals' empty p shells aren't projected on, so their neighbours' counts and shares take in part of that weight.", "These states are calculated without spin–orbit coupling, which would split Bi 6p and Hf 5d.", "The remaining notes are on the crystal's structure and ground state.", "r²SCAN can give a metal moments that are too large, or that the real one lacks, and can choose the wrong order."], "values": {"filled_shells": {"Hf 5d": {"electrons_per_atom": 3.1, "centre_eV": -2.21, "lower_mark_eV": -5.3, "upper_mark_eV": -0.5}, "Fe 3d": {"electrons_per_atom": 6.7, "centre_eV": -2.66, "lower_mark_eV": -3.9, "upper_mark_eV": -1.3}, "Bi 6s": {"electrons_per_atom": 1.7, "centre_eV": -11.53, "lower_mark_eV": -12.2, "upper_mark_eV": -7.9}, "Bi 6p": {"electrons_per_atom": 3.6, "centre_eV": -3.15, "lower_mark_eV": -5.3, "upper_mark_eV": -1.3}}, "states_at_the_fermi_level_per_eV_per_atom": 0.58, "mean_states_per_eV_per_atom_in_ranges_from_the_fermi_level": {"−1.5 to 0 eV": 0.67, "−0.3 to 0 eV": 0.37, "0 to 0.3 eV": 0.87, "0 to 1.5 eV": 0.93}, "shares_at_the_fermi_level_percent": {"Hf 5d": 70, "Fe 3d": 20, "Bi 6p": 4, "the rest": 5}, "states_at_the_fermi_level_per_eV_per_atom_of_its_element": {"Hf 5d": 0.72, "Fe 3d": 0.84, "Bi 6s": 0.007, "Bi 6p": 0.076}}, "structure": {"cell": {"a": 11.027, "c": 5.201}, "sites": [["Hf", "16k", 0.0815, 0.1959, 0], ["Fe", "4a", 0, 0, 0.25], ["Bi", "8h", 0.1396, 0.6396, 0]], "relaxed_in": "r²SCAN", "starting_structure": "a calculated one, made by putting other elements into a structure from the Materials Project or the Crystallography Open Database and relaxing it with the learned potential PET-OMat"}, "ground_state": {"method": "r²SCAN", "program": "our DFT code", "energy_above_hull_meV_per_atom": 0, "magnetic_order": "ferromagnetic"}, "notes_on_the_results": {"notes": ["Within 1.5 eV of the Fermi level the density of states, per eV and atom and averaged over about 0.1 eV, is highest (1.16) at +0.50 eV. Within 1.5 eV of the Fermi level it is lowest (0.33) at −0.20 eV."]}, "run_times": {"this_property": ["Our DFT code, r²SCAN single point with density of states (14 atoms, 8×8×8 k-mesh, 14×14×14 k-mesh for the density of states, spin-polarised): 7.4 min on 16 vCPUs (Intel Xeon)."]}}